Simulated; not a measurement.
{"formula": "ZrCo2", "space_group": "Fd-3m", "property": "a calculation that gave no result", "of": "relaxed structure and ground state", "method": {"name": "OFR2", "program": "VASP 6.6.1", "in_general": "The crystal is relaxed with density functional theory in VASP, a plane-wave PAW code, using OFR2, a meta-GGA functional that takes the density's Laplacian in place of the orbitals' kinetic energy, with spin. DFT starts from a learned potential's guess (PET-MAD or PET-OMat) where that lies near the starting structure, and from the starting structure too where the guess goes far. A few collinear magnetic orders are tried wherever a moment survives, and the relaxation keeps the starting symmetry unless such an order lowers it. All this is at 0 K, for perfectly ordered crystals, without zero-point energy, spin–orbit coupling, a Hubbard U or long-range dispersion forces. VASP gives the energies, forces and stresses, and our own optimiser moves the atoms and the cell, with the stress corrected for the finite cutoff. In our tests 14 of 17 magnets with up to four atoms gave a result, for 4 to 38 core-hours each, and most larger ones hadn't after three hours on 16 CPUs. Its stress missed its energy's slope by enough to move the volumes of elemental H, Mn and Fe by 4 to 5%, and its forces on Zr were noisy by up to 0.08 eV/Å. Two elements that it doesn't take here converged in it to energies that seem too low by over 0.1 eV per atom, and a compound could do the same."}, "notes": ["Its times may leave out other runs that it had begun."], "structure": {"relaxed_in": null, "starting_structure": "a measured one from the Crystallography Open Database", "before_relaxation": {"space_group": "Fd-3m", "origin_choice": 2, "cell": {"a": 6.933}, "sites": [["Zr", "8a", 0.125, 0.125, 0.125], ["Co", "16d", 0.5, 0.5, 0.5]]}}, "notes_on_the_results": {"notes": ["The electrons did not reach self-consistency."]}, "run_times": {"this_calculation": ["VASP, OFR2 single point (6 atoms, 4×4×4 k-mesh, spin-polarised, light settings): 32 min on 4 vCPUs (AMD EPYC).", "The learned potential PET-OMat, finite-difference Hessian to precondition DFT's relaxation (6 atoms): 11 s on 4 vCPUs (AMD EPYC).", "VASP, OFR2 relaxation, with its SCF unconverged, 2 runs (6 atoms, 6×6×6 k-mesh, spin-polarised): 28 to 30 min each on 16 vCPUs (AMD EPYC).", "VASP, check of an input that wasn't run, unfinished: 2 s on 16 vCPUs (AMD EPYC).", "Together these used 17 vCPU-hours."]}}